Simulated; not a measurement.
{"formula": "PdAg4Zn15", "space_group": "P4/mmm", "property": "electric field gradients and quadrupole couplings", "method": {"name": "r²SCAN", "program": "dft", "known_error": "In our tests on 74 crystals, 83 quadrupole couplings of various elements lay typically 10% from the measured ones, and within 25% four times in five, though small ones can be far off."}, "caution": "Some of these results are doubtful; see the notes after them.", "values": {"sites": null}, "structure": {"cell": {"a": 3.887, "c": 19.28}, "sites": [["Pd", "1a", 0, 0, 0], ["Ag", "2g", 0, 0, 0.1977], ["Ag", "2g", 0, 0, 0.3991], ["Zn", "1c", 0.5, 0.5, 0], ["Zn", "2e", 0, 0.5, 0.5], ["Zn", "2h", 0.5, 0.5, 0.1969], ["Zn", "2h", 0.5, 0.5, 0.3991], ["Zn", "4i", 0, 0.5, 0.0961], ["Zn", "4i", 0, 0.5, 0.2981]], "relaxed_in": "r²SCAN", "starting_structure": "a calculated one from the Alexandria database"}, "ground_state": {"method": "r²SCAN", "program": "dft", "energy_above_hull_meV_per_atom": 44, "magnetic_order": "none"}, "notes_on_the_results": {"notes": ["The gradients are for atoms at rest. Vzz is the tensor's principal value of largest size, in 10²¹ V/m², and η its asymmetry. C_Q is the size of eQVzz/h, for ⁶⁷Zn, which has spin 5/2 and Q = +122 mb (Stone, IAEA, INDC(NDS)-0833, 2021). A site's number counts its element's sites in the structure's order. None is given as a value, since a gradient at Zn didn't settle.", "At Zn1, Vzz = +2.37 along c and η = 0, so ⁶⁷Zn has C_Q = 6.98 MHz and its highest NQR line at 2.09 MHz.", "The gradient at Zn2 didn't settle, since its Vzz of about +0.28 changes by 0.16 on a coarser mesh of k-points.", "At Zn3, Vzz = −0.086 along c and η = 0, so ⁶⁷Zn has C_Q = 0.254 MHz and its highest NQR line at 0.076 MHz. A coarser mesh of k-points changes it by 40%.", "At Zn4, Vzz = +0.42 along c and η = 0, so ⁶⁷Zn has C_Q = 1.24 MHz and its highest NQR line at 0.372 MHz. A coarser mesh of k-points changes it by 23%.", "At Zn5, Vzz = +1.09 at right angles to c and η = 0.46, so ⁶⁷Zn has C_Q = 3.20 MHz and its highest NQR line at 0.925 MHz.", "The gradient at Zn6 didn't settle, since its Vzz of about +0.34 changes by 0.11 on a coarser mesh of k-points.", "Vzz at other sites: Pd −0.56, Ag1 +0.48, Ag2 −0.04. Vzz at Ag2 is unsure, since it changes much with the k-points.", "At another element's site that isn't called unsure, a coarser mesh of k-points may change the gradient by up to a quarter, or by 0.04 × 10²¹ V/m² where it is small."]}, "run_times": {"this_property": ["r²SCAN single point with electric field gradients, 2 runs (20 atoms): 17 s (324 k-points) and 38 s (676 k-points) on 16 vCPUs (Intel Xeon)."]}}